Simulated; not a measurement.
{"formula": "ZnS", "space_group": "P3m1", "property": "point defect", "of": {"defect": "N on S's site", "site": ["S", "1b", "1/3", "2/3", 0.8439]}, "method": {"name": "HSE06 supercell at one k-point, with the atoms held where r²SCAN left them after a search in PBEsol, and corrected for its size", "program": "VASP 6.6.1, with our DFT code for the band gap and the permittivities, and pydefect 0.10.1 for the correction"}, "notes": ["Only the nearest neighbours are listed, so longer bonds may be left out.", "The remaining notes are on the crystal's structure and ground state.", "The gap in r²SCAN is typically 20 to 30% too narrow, by our tests."], "caution": "Some of these results are doubtful; see the notes after them.", "values": {"host_band_gap_eV": 3.38, "stable_charges": null, "transition_levels": [{"charges": "+1/-1", "above_valence_band_eV": null, "below_conduction_band_eV": null}]}, "structure": {"cell": {"a": 3.81, "c": 24.91}, "sites": [["Zn", "1a", 0, 0, 0], ["Zn", "1a", 0, 0, 0.2504], ["Zn", "1a", 0, 0, 0.6253], ["Zn", "1b", "1/3", "2/3", 0.1251], ["Zn", "1b", "1/3", "2/3", 0.3755], ["Zn", "1b", "1/3", "2/3", 0.7502], ["Zn", "1c", "2/3", "1/3", 0.5004], ["Zn", "1c", "2/3", "1/3", 0.8751], ["S", "1a", 0, 0, 0.0937], ["S", "1a", 0, 0, 0.3442], ["S", "1a", 0, 0, 0.719], ["S", "1b", "1/3", "2/3", 0.2189], ["S", "1b", "1/3", "2/3", 0.4691], ["S", "1b", "1/3", "2/3", 0.8439], ["S", "1c", "2/3", "1/3", 0.594], ["S", "1c", "2/3", "1/3", 0.9688]], "relaxed_in": "r²SCAN", "starting_structure": "a calculated one from the Materials Project"}, "ground_state": {"method": "r²SCAN", "program": "our DFT code", "energy_above_hull_meV_per_atom": 0, "magnetic_order": "none"}, "notes_on_the_results": {"notes": ["Charges from +1 to −1 were calculated, in a supercell of 112 atoms whose images lie 10.1 Å apart. There, at one mean-value k-point, away from Γ, VASP relaxed twelve defect structures with PBEsol, and then, with r²SCAN, the best at each charge that the defect held. A relaxation stops, often at its first step in the second functional, once it is predicted to gain under 4 meV more in the first or 8 meV in the second, and that gain is counted. One that runs out of steps may have up to 50 meV left. The size correction (after Kumagai and Oba) uses a static permittivity of 8.5 to 8.6 by axis. Of three sites it is on the one that is lowest at a charge of −1, by 0.00 and 0.02 eV in PBEsol. Its other charges were started only there, and on another site its levels may differ. Of the eight sites that S has, only three were calculated.", "VASP then ran HSE06 on two of the defect's structures and on the perfect cell, with the atoms held. Those are the states that were stable in r²SCAN or might become so, and the hybrid hasn't tested any other charge. The valence-band top is the perfect cell's highest level, moved by r²SCAN's step from its k-point to the true top, and the gap of 3.4 eV is HSE06's by our DFT code.", "As the Fermi level rises through the gap, the defect's charge seems to go from +1 to −1. (+1/−1) isn't settled: at a charge of 0, the search for a trapped hole found only one that has at most a quarter of its orbital on any one atom, and whose depth this method can't give. Such a carrier can still be a small polaron that one atom shares with its neighbours. By r²SCAN or r²SCAN+rVV10, with the self-interaction taken out, most that we examined had over two thirds of their orbital on seven atoms. Whatever that state's energy, the charges +1 and −1 cross 0.28 eV above the valence-band top and 3.11 eV below the conduction-band bottom, so the acceptor level is at least that deep. The charge of +1 may not be stable at all, since the state at a charge of 0 may lie lower.", "Counting from the valence-band top, the study from r²SCAN's energies, in the same gap, has (+1/−1) unsettled at 0.17 eV.", "At a charge of −1, it has 4 Zn at 1.96 Å, where S had 4 Zn at 2.33 Å. At a charge of +1, it has 1 S at 1.82 Å and 3 Zn at 2.01 to 2.04 Å, where S had 4 Zn at 2.33 Å (of which 1 Zn is now 3.94 Å away), and lies 1.1 Å off the site, and one S atom has moved 1.0 Å towards the defect's site.", "HSE06 often makes so wide a gap too narrow, by a few tenths of an eV or, in the widest, by over 2 eV, so levels may lie further from one edge or both than is given, and one just inside the true gap may be missed.", "Another form of this crystal is 1 meV per atom lower, so this one may be unstable to a distortion that this supercell can't hold."], "on_the_method": {"known_error": "Only two deep acceptors' levels were checked, which were 0.06 and 0.13 eV deeper than measured."}}, "run_times": {"this_property": ["Our DFT code, r²SCAN single point (16 atoms, 36 k-points): 10 s on 4 vCPUs (AMD EPYC).", "Our DFT code, HSE06 single point (16 atoms, 36 k-points): 42 s on 16 vCPUs (AMD EPYC).", "Our DFT code, r²SCAN single point with band energies (16 atoms, 144 k-points, bands at 4 k-points): 22 s on 4 vCPUs (AMD EPYC).", "Our DFT code, r²SCAN DFPT Γ-point phonons, permittivity and Born charges with their ground state (16 atoms, 98 k-points, further k-points of its own for the field's response): 89 s on 16 vCPUs (AMD EPYC).", "pydefect, finite-size charge corrections, 19 runs: 2 to 7 s each on 4 vCPUs, summing to 62 s.", "Its runs, timed or not, include those on the perfect crystal, and the semilocal search for the defect's structures."]}}